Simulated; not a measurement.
{"fragment": "CH3CH(CH3)NC(CH3)NC(CH3)CH3", "formula": "C8H16N2", "face": "δ-Ni₂Si(100)", "about": "Part of a network of reactions for the thermal atomic layer deposition of Ni2Si on itself. The slab was cut from the crystal at rev-vdW-DF2's lattice (a = 5.016, b = 3.715, c = 7.040 Å), and is 6.9 Å thick, with its lowest 44% of atoms held and Ni outermost. In rev-vdW-DF2 it had the lowest surface energy, by only 1 to 3%, of 57 endings of 9 low-index faces that aren't polar, each in its smallest cell, at chemical potentials midway between those of the film's equilibria with its two neighbouring solids. In rev-vdW-DF2's tests of this slab with Cl, CO and an adatom, a finer k-mesh than the energies' moved an energy of adsorption by up to 0.007 eV (0.5%), a wider cell (where the site was the same) by 0.009 eV (0.7%), and more held layers by 0.07 eV (5.0%), where the percentages are of those energies' mean size. The film is taken to be this form of the crystal, though it may grow in another, or be amorphous.", "method": "Plane-wave PAW DFT. rev-vdW-DF2 made the structures and vibrations, from starts that learned potentials proposed, and r²SCAN+rVV10, optB88-vdW and RPBE are single points on those structures. optB88-vdW is close kin to rev-vdW-DF2, so their agreement shows little, and RPBE has no dispersion, so it binds large fragments too weakly. A star marks what is adsorbed. Each fragment is alone in its cell on a clean face, where a film that grows is crowded and rough. Energies are electronic, with no zero-point energy unless they say so. The slab is Ni72Si36, with its lowest 48 atoms held, in a cell of 1.57 nm² by 25 Å, with a dipole correction. Its k-mesh is 2×2 shifted for structures and 2×2 shifted for energies, which are extrapolated from a Gaussian smearing of 0.2 eV. Each energy had a search for lower electronic states. rev-vdW-DF2's also tested for a magnet, and the other methods have spin only where it found one. Free molecules and solids were relaxed in rev-vdW-DF2 too, in cells and meshes of their own, and each method has one cutoff for them and the slab. Atoms count as bonded within 1.22 times the sum of their covalent radii plus 0.1 Å, and hollows of different stacking aren't told apart. Wavenumbers are with the slab held still, so by the reduced mass the stretch of a bond to one of its atoms is too low, by up to about half where that atom is much the lighter.", "search": "The learned potential PET-MAD relaxed 112 starts, which were made by docking it at random sites. It then tried 96 changes to the lowest. Another learned potential relaxed 144 more starts. DFT relaxed 4 of the proposed structures.", "known_errors": ["Against 9 binding energies of H, O and small molecules on Ru, Rh and Ir, derived from measurements, the mean absolute error was 0.33 eV (29% of the mean size) in rev-vdW-DF2, 0.49 (43%) in r²SCAN+rVV10, 0.33 (29%) in optB88-vdW and 0.29 (25%) in RPBE. In rev-vdW-DF2, all of them were too strong. RPBE's error is mostly that of NH₃ and two alkanes, which it binds too weakly or not at all. In rev-vdW-DF2, 7 differences between them of over 0.2 eV (0.61 on average) were 25% off, and 100% had the right sign. So rev-vdW-DF2 missed our pass mark (0.2 eV and 25%, with differences under 50% off and 85% right in sign). Trends between faces are barely tested. No measured case had a halogen, a precursor or a large ligand, or was on Mo or a compound.", "A random 75 early fragments were searched again, about three times as hard and from another seed. In rev-vdW-DF2 that found a state over 0.1 eV lower (3% of a mean formation energy) in 6 of them, by at most 0.8 eV. The larger ones among them had had about 50 to 65 starts on PET-MAD, where later ones have 112."], "adsorption_energy_eV": {"reaction": "CH3CH(CH3)NC(CH3)NC(CH3)CH3(g) → CH3CH(CH3)NC(CH3)NC(CH3)CH3*", "rev-vdW-DF2": -2.45, "r²SCAN+rVV10": -2.8, "optB88-vdW": -2.47, "RPBE": -0.6, "range": "2.20 eV, 106% of their mean size (0.35 eV without RPBE)", "signs": "agree"}, "formation_energy_eV": {"reaction": "8 CH4(g) + 2 NH3(g) → CH3CH(CH3)NC(CH3)NC(CH3)CH3* + 11 H2(g)", "rev-vdW-DF2": 5.44, "r²SCAN+rVV10": 6.14, "optB88-vdW": 5.3, "RPBE": 8.71, "range": "3.41 eV, 53% of their mean size (0.84 eV without RPBE)", "signs": "agree"}, "desorption": {"about": "Whole, by detailed balance with an ideal gas, assuming that every collision sticks with no barrier, on 15 sites a nm². It may react sooner. The adsorbate's atoms vibrate harmonically on a rigid slab, with imaginary modes and those under 50 cm⁻¹ raised to that, which understates the entropy of what is loosely bound.", "°C": [200, 300, 400], "rev-vdW-DF2_zero_point_change_on_adsorbing_eV": 0.03, "free_energy_of_adsorption_at_10_Pa_eV": {"rev-vdW-DF2": [-0.88, -0.55, -0.23], "r²SCAN+rVV10": [-1.23, -0.9, -0.58], "optB88-vdW": [-0.9, -0.57, -0.25]}, "log10_rate_constant_per_s": {"rev-vdW-DF2": [-5.5, -1.1, 2.0], "r²SCAN+rVV10": [-9.2, -4.1, -0.6], "optB88-vdW": [-5.7, -1.2, 1.9], "range": [3.7, 3.0, 2.6]}, "unbound_at_this_structure_or_too_weakly_bound_for_a_rate_in": ["RPBE"]}, "in_rev-vdW-DF2": {"bonded": "C to 1 Ni; N to 1 Ni (×2)", "bonds_to_the_slab_Å": {"C5–Ni(s)": [2.04], "N10–Ni(s)": [1.9], "N16–Ni(s)": [1.94]}, "own_bonds_Å": {"C1–C5": 1.51, "C5–C6": 1.51, "C5–N10": 1.37, "N10–C11": 1.35, "C11–C12": 1.52, "C11–N16": 1.32, "N16–C17": 1.49, "C17–C19": 1.53, "C17–C23": 1.53}, "bader_charge_e": -0.3, "bader_charges_e": {"C1": 0.01, "C5": 0.38, "C6": 0.03, "N10": -1.16, "C11": 1.03, "C12": 0.03, "N16": -1.08, "C17": 0.34, "C19": 0.02, "C23": 0.01}, "work_function_eV": {"clean": 4.96, "with_it": 3.98}, "d_band_centre_of_the_bonded_atoms_when_clean_eV": -1.34, "largest_move_of_a_slab_atom_Å": 0.25, "wavenumbers_cm-1": "47 50 65 88 94 148 159 166 193 196 215 224 229 248 264 267 299 326 381 425 454 456 479 516 562 655 756 817 872 892 909 922 940 948 997 1013 1035 1044 1106 1110 1154 1183 1259 1282 1325 1338 1341 1352 1354 1357 1391 1392 1399 1404 1411 1421 1428 1431 1435 1438 1450 1480 2795 2869 2898 2916 2928 2958 2964 2972 2977 3000 3007 3012 3013 3019 3029 3074", "poses_and_their_eV_above_it_on_the_structures_mesh": [["C to 1 Ni; N to 1 Ni (×2)", 0.0], ["C to 1 Ni; N to 1 Ni (×2)", 0.03], ["C to 1 Ni; N to 1 Si; N to 1 Ni", 0.13], ["C to 1 Ni; N to 1 Ni and 1 Si; N to 1 Ni", 0.2]], "structure_Å": "C1 0.00 0.00 2.61; H2 0.04 -0.02 3.71; H3 1.02 -0.19 2.25; H4 -0.30 1.00 2.28; C5 -0.95 -1.06 2.09; C6 -0.60 -2.48 2.49; H7 0.42 -2.75 2.16; H8 -1.31 -3.21 2.07; H9 -0.63 -2.56 3.60; N10 -2.27 -0.76 1.86; C11 -3.08 0.07 2.55; C12 -2.86 0.04 4.05; H13 -2.00 -0.59 4.30; H14 -2.68 1.05 4.46; H15 -3.73 -0.38 4.56; N16 -4.08 0.76 2.01; C17 -4.93 1.55 2.93; H18 -4.82 1.14 3.94; C19 -4.47 3.01 2.97; H20 -4.59 3.49 1.99; H21 -3.41 3.09 3.26; H22 -5.07 3.58 3.70; C23 -6.42 1.43 2.61; H24 -7.01 1.85 3.44; H25 -6.72 0.39 2.45; H26 -6.68 1.99 1.69; Ni(s) -1.50 -0.95 0.13; Ni(s) -4.43 0.95 0.11"}, "run_times": ["a search for a fragment's poses with the learned potential PET-MAD (134 atoms): 2,345 s on 16 vCPUs (Intel Xeon).", "relaxations with a learned potential, and not DFT (134 atoms): 30 s on one shared H100.", "rev-vdW-DF2 relaxation of a slab, 5 runs (108 to 134 atoms): 70 to 820 s each on 16 vCPUs (AMD EPYC, Intel Xeon).", "rev-vdW-DF2 single point on a slab, with a search for lower electronic states, 3 runs (108 to 134 atoms): 65 to 739 s each on 16 vCPUs (AMD EPYC).", "r²SCAN+rVV10 single point on a slab, with a search for lower electronic states, 2 runs (108 to 134 atoms): 272 to 379 s each on 16 vCPUs (AMD EPYC, Intel Xeon).", "optB88-vdW single point on a slab, with a search for lower electronic states, 2 runs (108 to 134 atoms): 66 to 76 s each on 16 vCPUs (AMD EPYC).", "RPBE single point on a slab, with a search for lower electronic states, 2 runs (108 to 134 atoms): 42 to 70 s each on 16 vCPUs (AMD EPYC).", "rev-vdW-DF2 force constants of an adsorbate by finite differences in the DFT code, 5 runs (134 atoms): 1,024 to 2,455 s each on 16 vCPUs (AMD EPYC, Intel Xeon)."]}